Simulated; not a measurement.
{"formula": "Ca3Sb4", "space_group": "Fdd2", "property": "electric field gradients and quadrupole couplings", "method": {"name": "r²SCAN+rVV10", "program": "dft", "known_error": "In our tests on 74 crystals, 83 quadrupole couplings of various elements lay typically 10% from the measured ones, and within 25% four times in five, though small ones can be far off."}, "notes": ["The gradients are for atoms at rest. Vzz is the tensor's principal value of largest size. A coupling is the size of eQVzz/h, for the isotope's tabulated quadrupole moment Q (Stone, IAEA, INDC(NDS)-0833, 2021). A site's number counts its element's sites in the structure's order.", "Spin–orbit coupling is left out, which can move the gradients at and beside Sb. In our tests it moved some heavy elements' by next to nothing, and Bi's in Bi₂Se₃ by over half."], "caution": "Some of these results are doubtful; see the notes after them.", "structure": {"cell": {"a": 15.483, "b": 17.944, "c": 5.968}, "sites": [["Ca", "8a", 0, 0, 0], ["Ca", "16b", 0.0118, 0.1759, 0.3489], ["Sb", "16b", 0.08, 0.3451, 0.3481], ["Sb", "16b", 0.0878, 0.4703, 0.0126]], "relaxed_in": "r²SCAN+rVV10", "starting_structure": "a calculated one, made by putting other elements into a structure from the Materials Project or the Crystallography Open Database and relaxing it with the learned potential PET-OMat"}, "values": {"sites": {"Ca1": {"Vzz_1e21_V_per_m2": 1.1, "asymmetry": 0.95, "isotope": "43Ca", "quadrupole_coupling_size_MHz": 1.08, "highest_NQR_line_MHz": 0.209}, "Ca2": {"Vzz_1e21_V_per_m2": 1.25, "asymmetry": 0.07, "isotope": "43Ca", "quadrupole_coupling_size_MHz": 1.23, "highest_NQR_line_MHz": 0.264}, "Sb1": {"Vzz_1e21_V_per_m2": 41.8, "asymmetry": 0.17, "Vzz_axis": "towards a neighbouring Sb", "isotope": "121Sb", "quadrupole_coupling_size_MHz": 549, "highest_NQR_line_MHz": 164}, "Sb2": {"Vzz_1e21_V_per_m2": -46.4, "asymmetry": 0.48, "Vzz_axis": "at 87° to its shortest bond (to Sb)", "isotope": "121Sb", "quadrupole_coupling_size_MHz": 609, "highest_NQR_line_MHz": 176}}}, "ground_state": {"method": "r²SCAN+rVV10", "program": "dft", "energy_above_hull_meV_per_atom": 29, "magnetic_order": "none"}, "notes_on_the_results": {"notes": ["By Löwdin's projections, Sb1's p orbital along the axis of Vzz holds 1.00 electrons, and the two across it 1.46 each on average; Sb2's p orbital along the axis of Vzz holds 1.52 electrons, and the two across it 1.01 each on average. These counts move charge from anions to cations, so they compare only between sites with like neighbours, and to about 0.03 electron. In our tests such counts followed large changes of a gradient, but not always those of about 10%.", "At Ca1 and Ca2, a coarser mesh of k-points may change the gradient by up to a quarter, or by 0.04 × 10²¹ V/m² where it is small.", "Where the asymmetry is near 1, Vzz's sign and axis say little."]}, "run_times": {"this_property": ["r²SCAN+rVV10 single point with electric field gradients, 2 runs (14 atoms): 44 s (648 k-points) and 45 s (324 k-points) on 16 vCPUs.", "r²SCAN+rVV10 single point (14 atoms, 324 k-points): 50 s on 16 vCPUs (AMD EPYC).", "Together these used 37 vCPU-minutes."]}}